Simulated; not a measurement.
{"formula": "Nb6CoGa2", "space_group": "P-62m", "property": "plasma frequency and Fermi velocity", "method": {"name": "r²SCAN", "program": "The DFT code and BoltzTraP2 26.3.1", "known_error": "In our tests on 28 metals, its plasma frequencies missed the measured ones by 13% in the median and were mostly too high, most of all in the magnets Fe and FeSn, at 1.7 and 2.6 times the measured."}, "notes": ["BoltzTraP2 interpolated the bands from 120 irreducible k-points. The sums over the Fermi surface are at 300 K, without spin–orbit coupling. The plasma frequency is Drude's, unscreened. All electrons are taken to have one mean free path λ, which isn't calculated. Correlations that make electrons heavier are left out.", "The remaining notes are on the crystal's structure and ground state.", "r²SCAN puts the magnetic metals Cr, Fe and Co too low in energy beside many of their compounds, so one that has been made can seem unstable, most of all where that element is among its competing phases."], "structure": {"cell": {"a": 7.153, "c": 3.382}, "sites": [["Nb", "3f", 0.4113, 0, 0], ["Nb", "3g", 0.7479, 0, 0.5], ["Co", "1a", 0, 0, 0], ["Ga", "2d", "1/3", "2/3", 0.5]], "relaxed_in": "r²SCAN", "starting_structure": "a calculated one from the Alexandria database"}, "values": {"plasma_frequency_eV": 3.39, "rms_fermi_velocity_1e5_m_per_s": 3.6, "resistivity_times_mean_free_path_1e-16_ohm_m2": 16.5, "lowest_plasma_frequency_eV": 2.42, "highest_plasma_frequency_eV": 4.77, "resistivity_times_mean_free_path_along_best_axis_1e-16_ohm_m2": 8.75, "resistivity_times_mean_free_path_along_worst_axis_1e-16_ohm_m2": 29.4}, "ground_state": {"method": "r²SCAN", "program": "dft", "energy_above_hull_meV_per_atom": 30, "magnetic_order": "none"}, "notes_on_the_results": {"notes": ["The plasma frequency is 2.42 eV in the ab plane and 4.77 along c, with a root mean square of 3.39. On their own k-mesh, these sums have 0.57 states per eV and atom at the Fermi level.", "The resistivity times λ is 29.4 × 10⁻¹⁶ Ω m² in the ab plane and 8.75 along c, with a harmonic mean of 16.5."]}, "run_times": {"this_property": ["r²SCAN single point with band energies, 2 runs (9 atoms, 432 k-points): 25 s (bands at 64 k-points) and 29 s (bands at 120 k-points) on 4 vCPUs (AMD EPYC).", "r²SCAN single point with band energies (9 atoms, 432 k-points, bands at 320 k-points): 20 s on 16 vCPUs (AMD EPYC).", "BoltzTraP2, band interpolation and Boltzmann transport, 2 runs (9 atoms): 4 s (8 bands, 64 irreducible k-points) and 5 s (9 bands, 120 irreducible k-points) on 4 vCPUs (AMD EPYC).", "Together these used 9.5 vCPU-minutes."]}}